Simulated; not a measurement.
{"title": "Selective deposition: Ru(EtCp)₂ [bis(ethylcyclopentadienyl)ruthenium] on a layer of the inhibitor SiPh(OMe)₃ [trimethoxy(phenyl)silane] on bare TiN(100)", "layer": {"each_molecule_binds_by": "SiPh(OMe)₃ → SiC₈H₁₁O₂* + CH₃O*", "molecules_in_the_full_cell": 2, "molecules_per_nm2": 1.1, "note": "The layer is taken as given here, whether or not it would form and last at a process's temperature."}, "notation": "A star marks what is bound to the surface, and an inhibitor's group is written as its formula in square brackets.", "series": [{"series": "Selective deposition: Ru(EtCp)₂ [bis(ethylcyclopentadienyl)ruthenium] on a layer of SiPh(OMe)₃ [trimethoxy(phenyl)silane] on each surface", "what_changes": "the surface"}, {"series": "Selective deposition: each precursor on a layer of SiPh(OMe)₃ [trimethoxy(phenyl)silane] on bare TiN(100)", "what_changes": "the precursor"}, {"series": "Selective deposition: Ru(EtCp)₂ [bis(ethylcyclopentadienyl)ruthenium] on a layer of each inhibitor on bare TiN(100)", "what_changes": "the inhibitor"}], "method": {"slab": "The slab was cut from the bulk crystal, with 4 atomic layers. The lowest 2 are held at the bulk's places. Its pattern was then repeated in a wider cell. Learned potentials proposed the layer's packing. For this record DFT relaxed all but the 80 held atoms of the slab's 214 (Ti₈₀Si₂C₁₈H₂₈N₈₀O₆), in a periodic cell of 13.36 by 13.36 Å at 90° (1.78 nm²) that is 30 Å high. Those atoms and that height are the full layer's.", "dft": "Plane-wave PAW DFT, with a cutoff of 540 eV (around which the plane waves fade out), a 2×2 mesh of k-points shifted from Γ by 0.5 and 0.5 of a step, Gaussian smearing of 0.2 eV and a dipole correction. Each gas is one molecule in a box, at the same cutoff. Structures were converged on r²SCAN+rVV10's own forces, to 0.05 eV/Å, or at worst 0.1, unless a doubt says otherwise, by our optimiser, in which a learned potential only chooses the next point. Each energy is then a single point with a search for lower electronic states, magnetic ones included. The values in optB88-vdW and rev-vdW-DF2 are such single points on r²SCAN+rVV10's structures, and not those methods' own minima or saddles.", "search": "The structures were proposed by the potential PET-MAD (PET-MAD-S 1.6, learned from r²SCAN without spin), with D3(BJ) added. For binding, the whole precursor was dropped on the layer from up to 24 starts, and the lowest were briefly annealed with the layer. A reaction's own start counts as bound too, unless the potential's way in to it has a hump that would hinder it. A lower start behind such a hump is noted, or listed as a reaction if it binds by over 1.8 eV. Each search's energies count from the lowest, in DFT, of a few forms of the layer alone, among them any lower one that it had itself made. These reactions were searched, unless a note says otherwise: the sort that is fastest on the clean face and up to two others, at the roomiest places that the layer leaves, and the likeliest of a few sorts of attack on the inhibitor. For each, the precursor was lowered into the layer from up to 24 starts, held with its bonds half made, and annealed. The lowest structures were climbed to saddles, or scanned along those bonds. Where the top was low, the precursor was also drawn back out by stages, to look for a higher point on its way in. DFT then converged the best path's top and its products, but didn't follow the path between them. A saddle has a negative curvature in DFT along the reacting bonds, and may have soft unstable motions besides. Where none was reached, the top is a structure that springs held, without the springs' energy, which can lie above or below the true saddle. Where the way in has a top too, the values are for the one whose free energy at 500 K is estimated to be higher, and each rate takes whichever is higher by its own method and temperature. A second learned potential also annealed some of the best structures, and its structure is used where DFT found that clearly lower. A lower pose or path, or another reaction altogether, may exist.", "warnings": "The optimiser's points go through the program's interface for dynamics, which can warn of a trajectory's energy whenever the search jumps to an unrelated structure. A real change of electronic state at a given structure shows against its single point, and is then listed as a doubt.", "states": "All of these are r²SCAN+rVV10's, unless a key names another method. An atom's number is its place in the cell, and a bonded neighbour is any atom within about 1.3 times the sum of the covalent radii, which at a saddle can be a mere contact. Energies count from the surface before the step, with any arriving gas far away. The dipole is the whole cell's, and is positive where its positive end is on top. The room above a site is the mean distance to the inhibitors' nearest heavy atom from points 1.5, 3 and 4.5 Å above it, each counted up to 6 Å. Positions are those of the precursor and the atoms that hold it, with the vacuum along +z.", "rates": "Rates are by transition-state theory, from each named method's energies on r²SCAN+rVV10's structures, with a value for each temperature. The spread is the range of the methods' logarithms. rev-vdW-DF2 and optB88-vdW are close kin, so their agreement shows little. Gases are ideal, with their translation, rigid rotation, symmetry number and spin. Estimated vibrations come from a rule of ours, which turns a gas's rigid motions into soft vibrations and is fitted to calculated ones, so their prefactors are only typical ones. On 919 calculated states, most of them outside that fit, it misses the free energy's thermal part by 12% on average (about 13-fold in a rate at 280 °C), and by far more with bulky ligands, so it's shifted to match a like calculated state where there is one. For a bulky precursor that is bonded or reacting on an insulator's layer, that shift instead comes from fits of ours to how tightly its structure is held, made on about 4,000 calculated states. With each face left out in turn, they miss those states' thermal part by 5% on average (about threefold in a rate at 250 °C). They're less sure in the most crowded states, and at a top that is no saddle. On a conductor's layer the same fits are used, and are less sure, since they were made on insulators. They're corrected there by half of their mean miss on the clean face, for that precursor or else for others. Every site is taken to cover 0.2 nm², to match the calculated one, to ignore its neighbours and to trap each molecule that strikes it while it's empty. Desorption follows from that by detailed balance. “At once” marks a constant over kT/h, about 10¹³ s⁻¹, where this theory fails and no spread is given. A reaction's rate is how fast an unreacted site is converted for good, if that were its only reaction. A product can fall back until its by-product leaves, or until a further step uses it up, which is assumed to take a second. Only the time that a site spends unreacted is counted, so a rate can exceed that step's. The rate includes the wait for a molecule, so it can't exceed the collisions, and methods that all reach that limit may still differ on the barrier. Tunnelling, other conformers and a weakly bound molecule's free gliding are left out, so the spread isn't the whole error. These are single steps on an ideal face, and not rates of growth."}, "known_errors": ["This method's transition states missed our check against measurements: r²SCAN+rVV10 put 18 of 19, mostly of small molecules on silicon and metals, lower against the gas than experiments do, and was off by 0.38 eV on average (76% of their mean size, or 3.7 decades in a rate at 250 °C), and rev-vdW-DF2 by 0.30 eV (59%). A second check judged r²SCAN+rVV10's mean errors by pass marks that we fixed beforehand. Its measurements are mostly of small molecules, and its desorptions mostly of weakly bound ones, near 200 K. The 55 free-energy barriers to desorption from metals were 22% off, mostly too high, which passes, but is no better than guessing one value for all (rev-vdW-DF2 was 30% off, mostly too low, and misses). Without Au and Ag r²SCAN+rVV10's error is 32%, which would miss. The 31 on bare oxides and graphite were 18% off, which passes (rev-vdW-DF2 was 29% off, and misses). The 20 prefactors of desorption were 1.5 decades off, mostly too high, which only just passes, but is no better than guessing one value for all. The 16 free-energy barriers to a first reaction on metals were 26% off, mostly too low, which misses (rev-vdW-DF2 was 26% off, mostly too low, and misses). The 14 free-energy barriers to a layer's decomposition on metals were 51% off, mostly too high, which misses, and is no better than guessing one value for all (rev-vdW-DF2 was 50% off, and misses). The worst was four times too high, in a perfect layer that left its fragments no free site, and 3 more layers gave no value. The 10 chances that a precursor reacts at a collision were 4.2 decades off, too high in 8, which misses, and is no better than guessing one value for all (rev-vdW-DF2 was 4.0 decades off, too high in 8, and misses). About half of those references are our estimates from the dose that saturates a face, whereas the calculation is for its best site. The 12 chances that H₂ or CH₄ reacts at a collision with a metal were 1.6 decades off, too high in 12, which passes (rev-vdW-DF2 was 1.0 decades off, too high in 10, and passes). The 43 full layers' densities were 27% off, which misses. On metals the outcome was right for 42 of 43 molecules that react on heating, and 18 of 27 that leave whole, which misses. Another 5 of its slowest cases hadn't ended. No rate was checked for a precursor of Mo, Ru or Hf, on a native oxide, or for any precursor on a layer.", "The layer is one packing in a small periodic cell, on an ideal slab, and a missing molecule repeats in every cell. A real layer has a range of gaps, and boundaries and dirt, and can spread aside to make room. A co-reactant can also change it, as by hydrolysing a silane's remaining ligands. So these numbers don't say whether a real film grows. No barrier in a layer has been checked against a measurement.", "Forty cases on layers were searched again, from another seed and with twice the effort. In r²SCAN+rVV10, 76 bound states moved by 0.06 eV on average (5% of the binding), and three were lower by 0.2 to 0.9 eV. 126 reactions' tops moved by 0.15 eV (13% of their mean distance from the gas's level): 12 were lower by 0.2 to 1.3 eV, and 14 higher by 0.2 to 1.0. So the fastest rate at 250 °C moved over a hundredfold on 17 of 75 faces. Both searches share their potentials and their rules for sites, and can miss the same path.", "Outside the rates, energies are electronic ones, extrapolated to no smearing, with no zero-point, thermal or entropy terms and no spin–orbit coupling. They hold for this slab and coverage, and the slab's size wasn't varied for this case.", "These are calculated steps on ideal slabs, and no forecast of whether or where a film grows, even where the methods agree. A rule that we built on such steps called 22 of 50 published cases of selective deposition rightly (44%), where always saying “no selectivity” gets 25."], "on_the_full_layer": {"the_layer_alone": {"room_above_the_roomiest_site_Å": 3.6, "work_function_eV": 2.24, "dipole_e_Å": 0.28}, "binding": {"value": {"quantity": "adsorption energy of the whole precursor, which is negative where it binds", "eV": {"r²SCAN+rVV10": -1.04, "optB88-vdW": -1.18, "rev-vdW-DF2": -0.82}, "agreement": "The slab's 3 methods with dispersion agree on the sign, and span 0.36 eV, or 35% of r²SCAN+rVV10's value."}, "held_by": "no bond or hydrogen bond, going by distances", "shortest_distances_Å": {"its H to the face's Ti": 2.82}, "height_of_its_Ru_above_the_undisturbed_layer's_highest_heavy_atom_Å": 0.5, "bader_charge_of_the_bound_molecule_e": -0.02}, "reactions": [{"sort": "scission of one of its C–H bonds on the face's metal atoms", "equation": "Ru(EtCp)₂ → C₁₄H₁₇Ru* + H*, by C–H scission, on the face's metal atoms", "outcome": "Its products didn't keep their bonds as DFT relaxed them."}, {"sort": "an attack at the O that anchors the inhibitor, with a ligand going to the face's Ti", "equation": "[CH₃O]* + Ru(EtCp)₂ → EtCp* + [CH₃O]Ru(EtCp)", "outcome": "Its products lie above any top that was found, so it rises to them.", "values": [{"quantity": "reaction energy with its last product in the gas, from the layer and the gas apart", "eV": {"r²SCAN+rVV10": 3.67, "optB88-vdW": 3.33, "rev-vdW-DF2": 3.51}, "agreement": "The slab's 3 methods with dispersion agree on the sign, and span 0.34 eV, or 9% of r²SCAN+rVV10's value."}], "states": [{"state": "the surface without what leaves", "energy_eV": 3.67, "lengths_Å": {"C216–Ti124": 2.43}, "bonded_neighbours_Å": {"Ti124": "N156 2.09, N159 2.13, N157 2.13, N104 2.14, N160 2.16, C216 2.43", "C216": "H223 1.08, C222 1.43, C217 1.44, Ti124 2.43", "C217": "C220 1.39, C216 1.44, C218 1.50", "C220": "H229 1.08, C217 1.39, C221 1.42", "C221": "H230 1.08, C222 1.39, C220 1.42", "C222": "H231 1.08, C221 1.39, C216 1.43"}, "bader_charges_e": {"Ti124": 1.88, "C216": -0.28, "C217": -0.08, "C220": -0.07, "C221": -0.09, "C222": -0.11}, "work_function_eV": 2.55, "dipole_e_Å": -0.02}], "positions_Å": {"the surface without what leaves": "N104 1.33 10.69 10.26; Ti124 1.30 10.69 12.40; N156 -0.68 11.37 12.36; N157 2.01 12.70 12.34; N159 0.65 8.67 12.36; N160 3.35 10.02 12.37; C216 1.30 10.49 14.82; C217 0.10 10.02 15.48; C218 -0.38 8.60 15.57; C219 -1.89 8.41 15.63; C220 -0.41 11.08 16.22; C221 0.44 12.21 16.06; C222 1.50 11.84 15.24; H223 2.12 9.84 14.54; H224 0.02 8.02 14.72; H225 0.02 8.12 16.46; H226 -2.31 8.90 16.52; H227 -2.15 7.35 15.67; H228 -2.40 8.84 14.75; H229 -1.31 11.06 16.83; H230 0.32 13.16 16.55; H231 2.34 12.47 14.98"}, "notes_on_the_results": {"doubts": ["In the learned potential its products didn't keep the equation's bonds while they lay together on the surface, so only their energy apart is given."]}}], "not_searched": ["The clean face's reaction Ru(EtCp)₂ → Ru(EtCp)* + EtCp* wasn't searched here.", "The clean face's reaction Ru(EtCp)₂ → C₁₄H₁₇Ru* + H*, by C–H scission, with the H going to the face's N wasn't searched here."], "rates": {"celsius": [150, 250, 350], "gas_pressure_Pa": 10, "log10_collisions_with_a_site_per_second": [4.2, 4.1, 4.1], "the_whole_molecule": {"vibrations": "estimated", "entropy_of_adsorption_J_per_mol_K_at_250_C_and_1_bar": -198, "desorption": {"log10_prefactor_per_second_at_250_C": 18.2, "arrhenius_activation_energy_eV_at_250_C": {"r²SCAN+rVV10": 0.93, "rev-vdW-DF2": 0.7, "optB88-vdW": 1.07}, "log10_rate_constant_per_second": {"r²SCAN+rVV10": [7.2, 9.3, 10.7], "rev-vdW-DF2": [9.9, 11.5, 12.5], "optB88-vdW": [5.5, 8.0, 9.6], "spread": [4.4, 3.5, 2.9]}}, "log10_share_of_sites_taken_if_it_did_not_react": {"r²SCAN+rVV10": [-3.0, -5.2, -6.6], "rev-vdW-DF2": [-5.7, -7.3, -8.5], "optB88-vdW": [-1.3, -3.8, -5.5], "spread": [4.4, 3.5, 3.0]}}, "reactions": [{"equation": "[CH₃O]* + Ru(EtCp)₂ → EtCp* + [CH₃O]Ru(EtCp), where the inhibitor's group is in square brackets", "note": "Its energy rises all the way to its products, with no transition state.", "vibrations": "estimated", "log10_chance_that_a_colliding_molecule_reacts_before_it_leaves": {"r²SCAN+rVV10": [-44.6, -36.3, -30.6], "rev-vdW-DF2": [-42.8, -34.8, -29.3], "optB88-vdW": [-40.6, -33.0, -27.8], "spread": [4.0, 3.3, 2.8]}, "log10_rate_per_site_per_second": {"r²SCAN+rVV10": [-40.5, -32.1, -26.5], "rev-vdW-DF2": [-38.6, -30.6, -25.2], "optB88-vdW": [-36.4, -28.9, -23.7], "spread": [4.1, 3.2, 2.8]}}]}}, "on_the_layer_with_one_molecule_missing": {"the_layer_alone": {"room_above_the_roomiest_site_Å": 6.0, "work_function_eV": 2.4, "dipole_e_Å": 0.14}, "binding": {"value": {"quantity": "adsorption energy of the whole precursor, which is negative where it binds", "eV": {"r²SCAN+rVV10": -1.27, "optB88-vdW": -1.36, "rev-vdW-DF2": -1.08}, "agreement": "The slab's 3 methods with dispersion agree on the sign, and span 0.28 eV, or 22% of r²SCAN+rVV10's value."}, "held_by": "no bond or hydrogen bond, going by distances", "shortest_distances_Å": {"its C to the face's Ti": 2.76}, "height_of_its_Ru_above_the_undisturbed_layer's_highest_heavy_atom_Å": 1.5, "bader_charge_of_the_bound_molecule_e": -0.06}, "reactions": [{"sort": "scission of one of its C–H bonds at the face's N", "equation": "Ru(EtCp)₂ → C₁₄H₁₇Ru* + H*, by C–H scission, with the H going to the face's N"}, {"sort": "an attack at the O that anchors the inhibitor, with a ligand going to the face's Ti", "equation": "[CH₃O]* + Ru(EtCp)₂ → EtCp* + [CH₃O]Ru(EtCp)"}], "not_searched": ["The clean face's reaction Ru(EtCp)₂ → Ru(EtCp)* + EtCp* wasn't searched here."], "rates": {"celsius": [150, 250, 350], "gas_pressure_Pa": 10, "log10_collisions_with_a_site_per_second": [4.2, 4.1, 4.1], "the_whole_molecule": {"vibrations": "estimated", "entropy_of_adsorption_J_per_mol_K_at_250_C_and_1_bar": -198, "desorption": {"log10_prefactor_per_second_at_250_C": 18.2, "arrhenius_activation_energy_eV_at_250_C": {"r²SCAN+rVV10": 1.15, "rev-vdW-DF2": 0.96, "optB88-vdW": 1.24}, "log10_rate_constant_per_second": {"r²SCAN+rVV10": [4.5, 7.1, 8.9], "rev-vdW-DF2": [6.7, 9.0, 10.4], "optB88-vdW": [3.4, 6.3, 8.2], "spread": [3.3, 2.7, 2.2]}}, "log10_share_of_sites_taken_if_it_did_not_react": {"r²SCAN+rVV10": [-0.5, -3.0, -4.8], "rev-vdW-DF2": [-2.6, -4.8, -6.3], "optB88-vdW": [-0.1, -2.1, -4.1], "spread": [2.5, 2.7, 2.2]}}, "reactions": [{"equation": "Ru(EtCp)₂ → C₁₄H₁₇Ru* + H*, by C–H scission, with the H going to the face's N"}, {"equation": "[CH₃O]* + Ru(EtCp)₂ → EtCp* + [CH₃O]Ru(EtCp), where the inhibitor's group is in square brackets", "note": "By r²SCAN+rVV10 at 250 °C its product mostly falls back, so its rate rests on the assumed further step, and would be higher if that is quicker.", "vibrations": "estimated", "over_its_transition_state_from_the_bound_molecule": {"log10_prefactor_per_second_at_250_C": 13.1, "log10_rate_constant_per_second": {"r²SCAN+rVV10": [-19.5, -13.3, -9.0], "rev-vdW-DF2": [-19.6, -13.4, -9.1], "optB88-vdW": [-18.9, -12.8, -8.6], "spread": [0.7, 0.6, 0.5]}}, "log10_rate_per_site_per_second_if_it_were_the_only_reaction": {"r²SCAN+rVV10": [-20.3, -18.6, -15.9], "rev-vdW-DF2": [-22.3, -18.5, -15.5], "optB88-vdW": [-19.0, -16.5, -13.8], "spread": [3.3, 2.1, 2.1]}}]}}, "run_times": ["annealing of the layer with the learned potential PET-MAD and D3(BJ), 2 runs (187 to 214 atoms): 453 to 1,342 s each on 16 vCPUs (AMD EPYC).", "search for the precursor's poses on the layer with the learned potential PET-MAD and D3(BJ), 2 runs (220 to 247 atoms): 1,019 to 1,159 s each on 16 vCPUs (AMD EPYC).", "search for the precursor's reaction in the layer with the learned potential PET-MAD and D3(BJ), 4 runs (220 to 247 atoms): 2,959 to 6,240 s each on 16 vCPUs (AMD EPYC, Intel Xeon).", "r²SCAN+rVV10 relaxation of a molecule in the DFT code, with the learned potential PET-MAD choosing the steps, 2 runs (33 atoms): 48 to 336 s each on 16 vCPUs (AMD EPYC).", "r²SCAN+rVV10 single point of a molecule in the DFT code, with a search for lower electronic states (33 atoms): 36 s on 16 vCPUs (AMD EPYC).", "r²SCAN+rVV10 relaxation, with the learned potential PET-MAD choosing the steps, 3 runs (247 atoms): 132 to 1,129 s each on 32 vCPUs (AMD EPYC, Intel Xeon).", "anneals by molecular dynamics, and relaxations with a learned potential, and not DFT, 6 runs (220 to 247 atoms): 145 to 222 s each on one shared H100.", "r²SCAN+rVV10 relaxation, with the learned potential PET-MAD choosing the steps, 12 runs (187 to 225 atoms): 151 to 815 s each on 16 vCPUs (AMD EPYC).", "a run of the DFT code that needed more memory, 6 runs (214 to 225 atoms): 296 to 1,713 s each on 16 vCPUs (AMD EPYC, Intel Xeon).", "r²SCAN+rVV10 single point, with a search for lower electronic states, 4 runs (214 to 247 atoms): 797 to 1,437 s each on 32 vCPUs (AMD EPYC, Intel Xeon).", "r²SCAN+rVV10 held relaxation, with the learned potential PET-MAD choosing the steps, 2 runs (247 atoms): 195 to 217 s each on 32 vCPUs (AMD EPYC).", "r²SCAN+rVV10 relaxation of a molecule in the DFT code, with the learned potential PET-MAD choosing the steps, 3 runs (22 atoms): 77 to 528 s each on 8 vCPUs (AMD EPYC).", "r²SCAN+rVV10 single point of a molecule in the DFT code, with a search for lower electronic states, 2 runs (22 atoms): 67 to 108 s each on 8 vCPUs (AMD EPYC).", "rev-vdW-DF2 single point, with a search for lower electronic states, 4 runs (214 to 247 atoms): 419 to 473 s each on 32 vCPUs (AMD EPYC).", "optB88-vdW single point, with a search for lower electronic states, 4 runs (214 to 247 atoms): 375 to 961 s each on 32 vCPUs (AMD EPYC, Intel Xeon).", "rev-vdW-DF2 single point of a molecule in the DFT code, with a search for lower electronic states (33 atoms): 32 s on 16 vCPUs (AMD EPYC).", "optB88-vdW single point of a molecule in the DFT code, with a search for lower electronic states (33 atoms): 22 s on 16 vCPUs (AMD EPYC).", "rev-vdW-DF2 single point of a molecule in the DFT code, with a search for lower electronic states, 2 runs (22 atoms): 98 to 100 s each on 8 vCPUs (Intel Xeon).", "optB88-vdW single point of a molecule in the DFT code, with a search for lower electronic states, 2 runs (22 atoms): 96 to 107 s each on 8 vCPUs (Intel Xeon).", "r²SCAN+rVV10 single point, with a search for lower electronic states, 8 runs (187 to 220 atoms): 1,103 to 4,117 s each on 16 vCPUs (AMD EPYC, Intel Xeon).", "r²SCAN+rVV10 held relaxation, with the learned potential PET-MAD choosing the steps (220 atoms): 772 s on 16 vCPUs (Intel Xeon).", "r²SCAN+rVV10 search for a saddle in the DFT code, with the learned potential PET-MAD choosing the steps, 2 runs (220 atoms): 2,829 to 3,065 s each on 16 vCPUs (AMD EPYC, Intel Xeon).", "rev-vdW-DF2 single point, with a search for lower electronic states, 8 runs (187 to 220 atoms): 409 to 2,360 s each on 16 vCPUs (AMD EPYC, Intel Xeon).", "optB88-vdW single point, with a search for lower electronic states, 8 runs (187 to 220 atoms): 629 to 3,690 s each on 16 vCPUs (AMD EPYC, Intel Xeon)."]}